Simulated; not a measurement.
{"formula": "AcSF", "space_group": "P4/nmm", "property": "point defect", "of": {"defect": "interstitial Ac"}, "method": {"name": "HSE06 supercell at one k-point, with the atoms held where r²SCAN left them after a search in PBEsol, and corrected for its size", "program": "VASP 6.6.1, with our DFT code for the band gap and the permittivities, and pydefect 0.10.1 for the correction", "known_error": "This sort of defect wasn't checked systematically, but donors' levels deeper than 0.1 eV were 0.3 eV from measured ones on average, and anion vacancies' 0.5 eV."}, "notes": ["Charges from +3 to +1 were calculated, in a supercell of 48 atoms whose images lie 11.0 Å apart. There, at one mean-value k-point, away from Γ, VASP relaxed ten defect structures with PBEsol, and then, with r²SCAN, the best at each charge that the defect held. A relaxation stops, often at its first step in the second functional, once it is predicted to gain under 4 meV more in the first or 8 meV in the second, and that gain is counted. One that runs out of steps may have up to 50 meV left. The size correction (after Kumagai and Oba) uses a static permittivity of 15.4 to 15.9 by axis.", "Only its likeliest places were calculated, so a lower one may have been missed. Only the nearest neighbours are listed, so longer bonds may be left out.", "The remaining notes are on the crystal's structure and ground state.", "The gap in r²SCAN is typically 20 to 30% too narrow, by our tests."], "caution": "Some of these results are doubtful; see the notes after them.", "values": {"host_band_gap_eV": 2.92, "stable_charges": null, "transition_levels": [{"charges": "+3/+2", "above_valence_band_eV": null, "below_conduction_band_eV": null}, {"charges": "+2/+1", "above_valence_band_eV": null, "below_conduction_band_eV": null}, {"charges": "+1/0", "above_valence_band_eV": null, "below_conduction_band_eV": null}]}, "structure": {"origin_choice": 2, "cell": {"a": 4.218, "c": 7.1}, "sites": [["Ac", "2c", 0.25, 0.25, 0.2299], ["S", "2c", 0.25, 0.25, 0.6566], ["F", "2a", 0.75, 0.25, 0]], "relaxed_in": "r²SCAN", "starting_structure": "a guess, made by putting other elements into another crystal's structure, and relaxing or resizing it with learned potentials"}, "ground_state": {"method": "r²SCAN", "program": "our DFT code", "energy_above_hull_meV_per_atom": 0, "magnetic_order": "none"}, "notes_on_the_results": {"notes": ["VASP then ran HSE06 on two of the defect's structures and on the perfect cell, with the atoms held. Those are the states that were stable in r²SCAN or might become so, and the hybrid hasn't tested any other charge. The valence-band top is the perfect cell's highest level, moved by r²SCAN's step from its k-point to the true top, and the gap of 2.9 eV is HSE06's by our DFT code. These values leave out spin–orbit coupling, which narrows the ground state's gap by 0.07 eV.", "As the Fermi level rises through the gap, the defect's charge seems to go from +3 to +2, then +1, then 0. (+3/+2) isn't settled: at a charge of +2, the study in r²SCAN, with self-interaction taken out, traps its electron, and the hybrid binds it less than that study does, and by under 0.6 eV if at all, on a structure from that study. (+2/+1) isn't settled: at a charge of +2, the study in r²SCAN, with self-interaction taken out, traps its electron, and the hybrid binds it less than that study does, and by under 0.6 eV if at all, on a structure from that study. (+1/0) isn't settled: at a charge of +1, a further electron may well be held like the one before it, but this method can't show by how much. It isn't known whether the defect can turn negative.", "Counting from the valence-band top, the study from r²SCAN's energies, in the same gap, has (+3/+2) at 2.59 eV; (+2/+1) not settled; (+1/0) not settled. That study's energy at a charge of +2 isn't plain r²SCAN's, whose self-interaction tends to spread a carrier. The trapped electron's energy is taken from its orbital, as calculated in the same structure without that carrier. Not all of that study's levels are settled.", "At a charge of +3, it has 4 S at 2.55 to 3.04 Å and 1 Ac at 3.06 Å, and one Ac atom has moved 1.3 Å away from it.", "With self-interaction taken out, the study in r²SCAN traps an electron 0.33 eV from the conduction-band bottom, at a charge of +2. Methods can differ by half an eV or more on such a carrier, even on one structure.", "These further numbers aren't settled. A state at a charge of +2 isn't counted, since a carrier is bound less than in r²SCAN with its self-interaction taken out. If it is counted, then by HSE06's own states, at +3 and +2, (+3/+2) lies 0.01 eV below the conduction-band bottom.", "HSE06 often makes so wide a gap too narrow, by a few tenths of an eV or, in the widest, by over 2 eV, so levels may lie further from one edge or both than is given, and one just inside the true gap may be missed."]}, "run_times": {"this_property": ["Our DFT code, r²SCAN single point (6 atoms, 64 k-points): 4 s on 4 vCPUs (Intel Xeon).", "Our DFT code, HSE06 single point with band energies (6 atoms, 64 k-points, bands at 1 k-point): 24 s on 16 vCPUs (AMD EPYC).", "Our DFT code, r²SCAN single point with band energies (6 atoms, 144 k-points, bands at 4 k-points): 7 s on 4 vCPUs (Intel Xeon).", "Our DFT code, r²SCAN DFPT Γ-point phonons, permittivity and Born charges with their ground state (6 atoms, 128 k-points, 128-point k-mesh for the field's response in a reduced basis, 864-point k-mesh for the sum of the electric susceptibility): 65 s on 16 vCPUs (Intel Xeon).", "pydefect, finite-size charge corrections, 21 runs: 2 to 4 s each on 4 vCPUs, summing to 49 s.", "Its runs, timed or not, include those on the perfect crystal, and the semilocal search for the defect's structures."]}}